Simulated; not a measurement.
{"formula": "ZnIn2O4", "space_group": "Fd-3m", "property": "point defect", "of": {"defect": "Li on Zn's site"}, "method": {"name": "r²SCAN supercell at one k-point, searched from several starting structures in PBEsol, corrected for its size, and set against HSE06's band edges", "program": "VASP 6.6.1, with our DFT code for the band edges and the permittivity, and pydefect 0.10.1 for the correction", "known_error": "Twenty-four acceptors' levels were 0.26 eV from measured ones on average, and mostly too deep, and localised holes were up to 0.8 eV too deep; formation energies were 0.5 eV off for Schottky and Frenkel pairs, nearly all in halides, and a like calculation of neutral oxygen vacancies was 0.8 eV off."}, "notes": ["Charges from +1 to −1 were calculated, in a supercell of 84 atoms whose images lie 10.9 Å apart. There, at one mean-value k-point, away from Γ, VASP relaxed ten defect structures with PBEsol, and then, with r²SCAN, the best at each charge that the defect held. A relaxation stops, often at its first step in the second functional, once it is predicted to gain under 4 meV more in the first or 8 meV in the second, and that gain is counted. One that runs out of steps may have up to 50 meV left. The size correction (after Kumagai and Oba) uses a static permittivity of 10.5.", "The remaining notes are on the crystal's structure and ground state.", "The gap of an oxide of Zn, Cd, In or tetravalent Sn in r²SCAN is often half the real one."], "caution": "Some of these results are doubtful; see the notes after them.", "values": {"host_band_gap_eV": 2.95, "stable_charges": [0, -1], "further_charges_may_be_stable": true, "transition_levels": [{"charges": "0/-1", "above_valence_band_eV": 0.68, "below_conduction_band_eV": 2.27, "kind": "hole localised at the defect"}], "formation_energy_with_fermi_level_at_valence_band_top_eV": {"+1": 2.69, "0": 2.06, "-1": 2.74}, "formation_energy_with_fermi_level_in_mid_gap_eV": 1.27, "growth_for_these_energies": {"favours_the_defect": "most", "chemical_potentials_from_elements_at_0_K_eV": {"Li": -2.62, "Zn": -2.17}, "in_equilibrium_with": ["the phases into which the crystal would decompose, in its place", "O₂ gas at 1000 K and 1 bar", "solid In₂O₃ from the Materials Project", "solid ZnO from the Materials Project", "solid LiInO₂ from the Materials Project"]}, "unpaired_electrons": {"0": 1, "-1": 0}}, "structure": {"origin_choice": 2, "cell": {"a": 8.925}, "sites": [["Zn", "8a", 0.125, 0.125, 0.125], ["In", "16d", 0.5, 0.5, 0.5], ["O", "32e", 0.256, 0.256, 0.256]], "relaxed_in": "r²SCAN", "starting_structure": "a calculated one from the Materials Project"}, "ground_state": {"method": "r²SCAN", "program": "our DFT code", "energy_above_hull_meV_per_atom": 33, "magnetic_order": "none"}, "notes_on_the_results": {"notes": ["Aligned by the mean electrostatic potential, HSE06's valence-band top lies 0.77 eV below r²SCAN's, and its conduction-band bottom 0.25 eV above r²SCAN's, whose gap is 1.93 eV with the supercell's settings. Unless it is said below, a deep level stays put while those edges move, so its depth changes by that edge's shift.", "At the level (0/−1) the hole is localised on a single O (one with 3 In and 1 Li neighbours). Its energy is taken from the orbital that it empties, in the distorted cell with that orbital filled, since r²SCAN would spread it out, and moves with the valence-band top from r²SCAN to HSE06. In our tests holes that spread this far over their neighbours came out 0.2 to 0.3 eV too deep in a cell of the usual size. It isn't known whether the defect can turn positive, since no starting structure put a second hole into the first one's distortion.", "At a charge of −1, it has 4 O at 2.06 to 2.09 Å, where Zn had 4 O at 2.02 Å. At a charge of 0 the defect has the localised hole. 43% of its orbital is on one O, with 15% in all on two more O nearby. The first O's bond to Li, of 2.07 Å, lengthens by 0.12 Å, and its 3 bonds to In, of 2.14 Å, lengthen by 0.06 Å.", "At a charge of +1 it or the atoms near it can rearrange, but the best such structure that was found misses being stable by 0.63 eV where it comes nearest: it has 4 O at 1.91 to 1.95 Å, where Zn had 4 O at 2.02 Å, and lies 0.5 Å off the site, and 2 O atoms have moved 0.8 to 1.0 Å off their sites, and two O have formed a bond of 1.58 Å.", "These energies put the crystal 33 meV per atom above its competing phases of other formulas, so it is taken as level with them, which narrows the chemical potentials' range or fixes them.", "The following capture's numbers are only for information, and aren't settled, since the carrier is loosely trapped, and in GaN such a one's emission came out 0.8 eV too low. At a charge of 0 the defect can capture an electron from the conduction-band bottom, which frees 2.27 eV. The atoms then move, by 1.5 amu^½ Å in mass-weighted distance, and give 0.51 eV to phonons, so the emission peaks at 1.76 eV. Of that relaxation, 0.24 eV is the correction for the cell's size, mostly for the ions' polarisation beyond it. The motion and its forces are only those within the cell. By the forces that set off that motion, the phonons' mean energy is 56 meV, and so the Huang–Rhys factor is 9.3. That makes the band 0.40 eV wide at half its height in the cold, and 0.45 eV at 300 K. The two states' parabolas cross 1.5 eV up, which is the classical barrier to capture without light. Any error in HSE06's gap passes into these energies.", "By this method a hole also traps itself in the perfect crystal, by perhaps 0.20 eV, so no more than the rest of its depth binds it to the defect.", "O₂ is taken as no richer than at 1000 K and 1 bar, and all else is at 0 K. With the Fermi level less than 0.21 eV below the conduction-band bottom its energy is below zero, so it would form until it had pushed the Fermi level back.", "Only the nearest neighbours are listed, so longer bonds may be left out. HSE06 often makes so wide a gap too narrow, by a few tenths of an eV or, in the widest, by over 2 eV, so levels may lie further from one edge or both than is given, and one just inside the true gap may be missed. The edges' error also passes into the formation energies of charged states, and of those with a shallow or localised carrier.", "The remaining notes are on the crystal's structure and ground state.", "Learned potentials relaxed some other structures of this formula and put them higher, and DFT didn't calculate them, so one may still be lower."]}, "run_times": {"this_property": ["Our DFT code, r²SCAN single point (14 atoms, 4×4×4 k-mesh): 4 s on 4 vCPUs (Intel Xeon 6975P-C).", "Our DFT code, HSE06 single point (14 atoms, 4×4×4 k-mesh): 18 s on 16 vCPUs (Intel Xeon).", "Our DFT code, r²SCAN single point with band energies (14 atoms, 5×5×5 k-mesh, bands at 4 k-points): 6 s on 4 vCPUs (Intel Xeon 6975P-C).", "Our DFT code, r²SCAN DFPT Γ-point phonons, permittivity and Born charges with their ground state (14 atoms, 5×5×5 k-mesh, further k-points of its own for the field's response): 2.7 min on 4 vCPUs (AMD EPYC).", "pydefect, finite-size charge corrections, 12 runs: 2 to 4 s each on 4 vCPUs (AMD EPYC), summing to 32 s.", "Its runs, timed or not, include those on the perfect crystal, and any on an element, but not those behind its hull of competing phases."]}}